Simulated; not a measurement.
{"formula": "Sr5InSe6", "space_group": "C2/m", "property": "effective masses", "method": {"name": "r²SCAN+rVV10 without spin–orbit coupling or phonons, as the bare bands' conductivity masses, averaged over each edge's carriers at 300 K", "program": "The DFT code and BoltzTraP2 26.3.1"}, "notes": ["A carrier's mass is the harmonic mean over directions.", "The distance to the next band is the least at one k-point, among the states within 0.1 eV of the edge.", "Spin–orbit coupling on its heavy atoms can change the masses markedly.", "The moments are held in their order, which a real crystal may have lost at 300 K. Another order, even of nearly the same energy, can halve or double a heavy mass.", "The remaining notes are on the crystal's structure and ground state.", "r²SCAN+rVV10 can choose the wrong magnetic order, or give one to a crystal that really has none."], "caution": "Some of these results are doubtful; see the notes after them.", "structure": {"cell": {"a": 7.589, "b": 13.143, "c": 7.588, "beta": 109.47}, "sites": [["Sr", "2a", 0, 0, 0], ["Sr", "4g", 0, 0.334, 0], ["Sr", "4h", 0, 0.1669, 0.5], ["In", "2d", 0, 0.5, 0.5], ["Se", "4i", 0.2544, 0, 0.7458], ["Se", "8j", 0.246, 0.3363, 0.7468]], "relaxed_in": "r²SCAN+rVV10", "starting_structure": "a calculated one from the Alexandria database"}, "values": {"electron_mass_mₑ": 5.9, "electron_masses_by_direction_mₑ": {"at 7° from the normal to the bc plane": 4.6, "along b": 6.3, "at 7° from c": 7.7}, "electron_density_of_states_mass_mₑ": 5.2, "effective_density_of_conduction_states_at_300_K_per_cm3": 3e+20, "distance_to_the_next_conduction_band_of_its_spin_eV": 1.13, "hole_mass_mₑ": 5.0, "hole_masses_by_direction_mₑ": {"along a": 4.0, "along b": 5.2, "normal to the ab plane": 6.1}, "hole_density_of_states_mass_mₑ": 9.0, "effective_density_of_valence_states_at_300_K_per_cm3": 6.8e+20, "distance_to_the_next_valence_band_of_its_spin_eV": 1.32}, "ground_state": {"method": "r²SCAN+rVV10", "program": "dft", "energy_above_hull_meV_per_atom": 77, "magnetic_order": "antiferromagnetic"}, "notes_on_the_results": {"notes": ["The gap of these bands, 0.30 eV, is well under HSE06's, 0.63, so their edges may be other states than the real ones, or have other shapes.", "The magnetic cell is twice as large as the crystal's primitive cell. That folds the bands, so the next band can be the same one, brought from another wavevector.", "The remaining notes are on the crystal's structure and ground state.", "In r²SCAN+rVV10, a gap as narrow as this crystal's is often half the real one, or less."], "on_the_method": {"known_error": "We have no test on magnets or on bands as narrow as its electrons' and holes', whose masses depend strongly on the functional, and whose real carriers often hop as small polarons."}}, "run_times": {"this_property": ["r²SCAN+rVV10 single point with band energies, 6 runs (24 atoms, 147 k-points, spin-polarised): from 45 s (bands at 32 k-points) to 7.1 min (bands at 320 k-points) on 16 vCPUs, summing to 18 min.", "BoltzTraP2, band interpolation and Boltzmann transport (24 atoms, 4 bands, 473 irreducible k-points): 3 s on 4 vCPUs (Intel Xeon).", "Together these used 4.7 vCPU-hours."]}}